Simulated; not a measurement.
{"property": "how strain changes a point defect's energies", "host": "B2 RuAl", "formula": "RuAl", "defect": "Cd on a site of Al", "symbol": "Cd_Al", "method": "Plane-wave PAW DFT, in a supercell of 128 sites with 6×6×6 k-points, Methfessel–Paxton smearing of 0.2 eV and the defect's own symmetry, at 0 K and without vibrations, dispersion or spin–orbit coupling. It started on that site and was rattled and relaxed, and no other site was searched. PBEsol relaxed the atoms to 0.005 eV/Å without strain, and to 0.01 at each strain of the series. r²SCAN and RPBE each moved the atoms again, without strain. Each method has its own lattice and elastic constants, and its cutoff's middle is 390 eV in PBEsol, 450 eV in r²SCAN and 390 eV in RPBE. Each relaxed cell was searched for lower electronic states of that symmetry. A strained one starts from the unstrained structure and magnetic order, so another form may come lower under strain. Dipoles come from the stress less the perfect supercell's, averaged over the defect's own symmetry.", "known_error": "On about 4×4×4 k-points the main method (PBEsol, or RPBE in Fe, Co and Ni) missed 63 measured volumes of solutes and vacancies in elemental metals by just over 25% of their mean size on average, with every clear sign right, which narrowly fails a mark that was set beforehand. It was worst in iron and for both vacancies that were checked, whose contractions came out about twice the measured ones. No compound was checked. The series' departures from straight lines depend on the k-mesh, and are unsure.", "definitions": "Strain and stress are positive in tension. The conventional cell's a lies along x and its b in the plane of x and y, and tensors are listed as xx, yy, zz, yz, xz and xy. The elastic dipole is minus the formation energy's slope in the strain, with the atoms' chemical potentials fixed. The relaxation volume is that energy's slope in the pressure, where 1 Å³ is 6.24 meV/GPa. It's the crystal's change of volume at a fixed number of sites. An atom's listed neighbours are only its nearest, and may leave out bonds that are over about a tenth longer. Under biaxial strain the crystal is a film on the named plane with a free face, and under uniaxial stress a bar along the named direction with free sides, both by linear elasticity.", "notes": [], "host_crystal": {"space_group": "Pm-3m", "a_b_c_Å": {"PBEsol": [2.976, 2.976, 2.976], "r²SCAN": [2.983, 2.983, 2.983], "RPBE": [3.021, 3.021, 3.021]}, "volume_per_atom_Å3": {"PBEsol": 13.18, "r²SCAN": 13.27, "RPBE": 13.79}, "bulk_modulus_GPa": {"PBEsol": 219, "r²SCAN": 221, "RPBE": 194}, "elastic_constants_in_PBEsol_GPa": {"C11": 337, "C12": 160, "C44": 136}}, "structure_in_PBEsol": {"point_group_within_0.04_Å": "m-3m", "in_words": "One Cd has 8 Ru at 2.64 Å, and lies on a site of Al, which in the perfect crystal has 8 neighbours at a mean 2.58 Å.", "nearest_atoms_Å": ["Cd 0.00 0.00 0.00", "Ru -1.52 -1.52 -1.52", "Ru -1.52 -1.52 1.52", "Ru 1.52 -1.52 -1.52", "Ru 1.52 -1.52 1.52", "Ru -1.52 1.52 -1.52", "Ru 1.52 1.52 -1.52", "Ru -1.52 1.52 1.52", "Ru 1.52 1.52 1.52"]}, "Bader_charges_and_volumes_in_PBEsol": "Cd +0.11 e and 13.6 Å³; the perfect host's Al +1.95 e and 5.3 Å³; the perfect host's Ru -1.95 e and 21.1 Å³", "elastic_dipole_eV": {"PBEsol": [8.0, 8.0, 8.0, 0.0, 0.0, 0.0], "r²SCAN": [8.6, 8.6, 8.6, 0.0, 0.0, 0.0], "RPBE": [8.3, 8.3, 8.3, 0.0, 0.0, 0.0]}, "relaxation_volume_Å3": {"PBEsol": 5.9, "r²SCAN": 6.2, "RPBE": 6.9}, "slopes_of_the_formation_energy": {"meV_per_%_of_biaxial_strain": {"(0 0 1)": {"PBEsol": -84, "r²SCAN": -93, "RPBE": -89}}, "meV_per_%_of_strain_under_uniaxial_stress": {"[1 0 0]": {"PBEsol": -28, "r²SCAN": -32, "RPBE": -30}}}, "agreement_of_the_methods": "Each of the defect's volumes and slopes has 3 methods. Of the 3 that aren't close to zero, they agree on every sign, and their range is a median 10% of the largest size.", "series_in_PBEsol": {"hydrostatic_pressure": {"volume_change_%": [-1.5, 0.0, 1.5], "pressure_GPa": [3.41, 0.0, -3.17], "defect": {"change_in_formation_energy_meV": [123, 0, -118], "mean_distance_from_Cd_to_its_8_nearest_Ru_Å": [2.626, 2.64, 2.653]}}, "biaxial_strain_on_(0 0 1)": {"strain_%": [-2.0, -1.0, 0.0, 1.0, 2.0], "stress_GPa": [-7.35, -3.56, 0.0, 3.35, 6.53], "volume_change_per_unit_strain": 1.05, "defect": {"change_in_formation_energy_meV": [163, 83, 0, -85, -173], "mean_distance_from_Cd_to_its_8_nearest_Ru_Å": [2.621, 2.63, 2.64, 2.65, 2.661]}}, "uniaxial_stress_along_[1 0 0]": {"strain_%": [-1.0, 0.0, 1.0], "stress_GPa": [-2.4, 0.0, 2.28], "volume_change_per_unit_strain": 0.36, "defect": {"change_in_formation_energy_meV": [28, 0, -29], "mean_distance_from_Cd_to_its_8_nearest_Ru_Å": [2.636, 2.64, 2.643]}}}, "run_times": ["PBEsol relaxation, in the DFT code (128 atoms): 38 s on 32 vCPUs (AMD EPYC 9755).", "PBEsol relaxation and search for lower states of the perfect supercell, in the DFT code (128 atoms): 69 s on 32 vCPUs (AMD EPYC).", "PBEsol relaxation and search for lower states, in the DFT code (128 atoms): 754 s on 32 vCPUs (Intel Xeon).", "PBEsol relaxations and searches for lower states under strain of the perfect supercell, in the DFT code, 3 runs (128 atoms): 167 to 805 s each on 32 vCPUs (AMD EPYC).", "PBEsol relaxations and searches for lower states under strain, in the DFT code, 3 runs (128 atoms): 441 to 881 s each on 32 vCPUs (AMD EPYC, AMD EPYC 9755, Intel Xeon).", "r²SCAN relaxation and search for lower states of the perfect supercell, in the DFT code (128 atoms): 114 s on 32 vCPUs (AMD EPYC).", "r²SCAN relaxation and search for lower states, in the DFT code (128 atoms): 764 s on 32 vCPUs (Intel Xeon).", "RPBE relaxation and search for lower states of the perfect supercell, in the DFT code (128 atoms): 80 s on 32 vCPUs (AMD EPYC).", "RPBE relaxation and search for lower states, in the DFT code (128 atoms): 345 s on 32 vCPUs (Intel Xeon)."]}